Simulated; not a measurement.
{"formula": "Hg2TeSe", "space_group": "I-42d", "property": "surface energy and work function", "of": {"face": "(1 0 1)", "termination": "half a plane of Hg, with Te at 0.71 Å beneath it as cut"}, "method": {"name": "r²SCAN+rVV10 on a slab", "program": "dft"}, "notes": ["The cut leaves half of one plane on each side, and a face that ends in a whole plane can have very different values.", "The cut breaks 6.7 Hg–Te (2.82 Å) and 2.2 Hg–Se (2.67 Å) bonds per nm², for the two new faces together.", "The slab is bare and stoichiometric. A learned potential (PET-OMat) chose its cut and starting positions, from which r²SCAN+rVV10 relaxed it.", "The values leave out spin–orbit coupling."], "caution": "Some of these results are doubtful; see the notes after them.", "structure": {"cell": {"a": 6.335, "c": 12.662}, "sites": [["Hg", "8d", 0.2696, 0.25, 0.125], ["Te", "4a", 0, 0, 0], ["Se", "4b", 0, 0, 0.5]], "relaxed_in": "r²SCAN+rVV10", "starting_structure": "a calculated one from the Alexandria database", "slab": {"atoms": 48, "thickness_A": 17.0, "surface_cell": {"a": 6.34, "b": 14.16, "gamma": 90.0}}}, "values": {"surface_energy_J_per_m2": null, "work_function_eV": null}, "ground_state": {"method": "r²SCAN+rVV10", "program": "dft", "energy_above_hull_meV_per_atom": 17, "magnetic_order": "none"}, "notes_on_the_results": {"notes": ["More than 3.5 Å below the face, neighbouring atoms move 0.6 Å against each other as the slab relaxes, so it may no longer be a piece of this crystal. So its figures are unreliable, and none is given as a value.", "The remaining notes are on the crystal's structure and ground state.", "The ground state's bands, in r²SCAN+rVV10, touch or overlap only slightly, and that functional can close a real gap."], "on_the_method": {"known_error": "None applies, since it gives no value."}}, "run_times": {"this_property": ["The learned potential PET-OMat, first guess at the structure, which DFT may not use (8 atoms): 7 s on 4 vCPUs (Intel Xeon).", "The learned potential PET-OMat, screening and relaxations of candidate slabs, 3 runs (at most 112 atoms): from 35 s (1 face) to 4.5 min (13 faces) on 16 vCPUs, summing to 6.2 min.", "r²SCAN+rVV10 relaxation in a fixed cell, 4 runs (cell with vacuum): from 70 s (16 atoms, 36 k-points, 10 steps) to 4.5 min (48 atoms, 18 k-points, 8 steps) on 16 vCPUs (AMD EPYC), summing to 10 min.", "r²SCAN+rVV10 single point, 7 runs: from 28 s (8 atoms, 735 k-points) to 2.4 min (48 atoms, 36 k-points, cell with vacuum) on 16 vCPUs (AMD EPYC), summing to 8.6 min.", "Together these used 6.8 vCPU-hours.", "These runs were for 4 cuts of its faces together."]}}